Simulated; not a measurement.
{"formula": "AgCd2InS4", "space_group": "I-42m", "property": "Seebeck coefficient against doping and temperature", "of": {"carriers": "electrons"}, "method": {"name": "Boltzmann equation at a constant relaxation time, on HSE06's bands with spin–orbit coupling, as our own script fitted them to its levels and r²SCAN's", "program": "The DFT code and BoltzTraP2 26.3.1"}, "notes": ["BoltzTraP2 interpolated the bands from 122 k-points that symmetry leaves distinct, and misses further points near the edges by about 1 meV.", "Each mass is that of one parabolic band with as many electrons and the same conductivity or Seebeck coefficient.", "The values without an axis are for grains of all orientations side by side.", "While one sign of carrier conducts, the coefficient depends on how the relaxation time changes with energy, and not on its length. The second set of values has scattering in proportion to the density of states, which in doped crystals missed measurements by more, nearly always falling short, and sometimes had the wrong sign.", "The highest power factor is sought among the dopings of 10¹⁷ to 10²¹ per cm³ that give the coefficient the carriers' own sign, and leave the Fermi level within 0.5 eV of the gap.", "Doping only moves the Fermi level in the static crystal's bands, which is crude at 10²¹ per cm³. Phonon drag and polarons are left out, and whether the crystal can be so doped or so heated isn't calculated.", "The remaining notes are on the crystal's structure and ground state.", "r²SCAN+rVV10 puts Cu's and Ag's filled d levels too high, so such a compound's gap is typically 0.6 to 1.1 eV too narrow, and can close."], "caution": "Some of these results are doubtful; see the notes after them.", "values": {"net_doping_per_cm3": [1e+18, 1e+19, 1e+20, 1e+21], "seebeck_coefficient_microvolt_per_K": {"300 K": [-268, -104, -28, null], "600 K": [-359, -175, -55, null], "900 K": [-415, -225, -82, null]}, "seebeck_coefficient_with_scattering_by_density_of_states_microvolt_per_K": {"300 K": [-219, -67, -10, null], "600 K": [-304, -126, -21, null], "900 K": [-356, -169, -36, null]}, "seebeck_coefficient_by_axis_microvolt_per_K": {"a": {"300 K": [-269, -104, -28, null], "600 K": [-359, -175, -55, null], "900 K": [-415, -225, -82, null]}, "c": {"300 K": [-268, -103, -28, null], "600 K": [-359, -175, -55, null], "900 K": [-415, -225, -82, null]}}, "conductivity_over_relaxation_time_1e18_per_ohm_m_s": {"300 K": [0.16, 1.5, 11, null], "600 K": [0.15, 1.4, 11, null], "900 K": [0.14, 1.3, 11, null]}, "conductivity_over_relaxation_time_by_axis_1e18_per_ohm_m_s": {"a": {"300 K": [0.16, 1.5, 11, null], "600 K": [0.15, 1.4, 11, null], "900 K": [0.14, 1.3, 11, null]}, "c": {"300 K": [0.16, 1.5, 12, null], "600 K": [0.15, 1.4, 11, null], "900 K": [0.14, 1.4, 11, null]}}, "fermi_level_above_the_conduction_band_bottom_eV": {"300 K": [-0.01, 0.09, 0.38, null], "600 K": [-0.08, 0.06, 0.37, null], "900 K": [-0.18, 0.02, 0.36, null]}, "conductivity_mass_in_electron_masses": {"300 K": [0.18, 0.19, 0.25, null], "600 K": [0.19, 0.2, 0.25, null], "900 K": [0.21, 0.21, 0.26, null]}, "seebeck_mass_in_electron_masses": {"300 K": [0.17, 0.17, 0.2, null], "600 K": [0.18, 0.18, 0.2, null], "900 K": [0.18, 0.18, 0.2, null]}, "highest_power_factor_over_relaxation_time_1e10_W_per_m_K2_s": {"300 K": 1.6, "600 K": 4.5, "900 K": 8.1}, "doping_at_that_power_factor_per_cm3": {"300 K": 6e+18, "600 K": 2e+19, "900 K": 4e+19}, "seebeck_coefficient_at_that_power_factor_microvolt_per_K": {"300 K": -131, "600 K": -136, "900 K": -136}, "gap_of_these_bands_eV": 1.77}, "structure": {"cell": {"a": 5.864, "c": 11.463}, "sites": [["Ag", "2a", 0, 0, 0], ["Cd", "4d", 0, 0.5, 0.25], ["In", "2b", 0, 0, 0.5], ["S", "8i", 0.2444, 0.2444, 0.377]], "relaxed_in": "r²SCAN+rVV10", "starting_structure": "a calculated one from the Alexandria database"}, "ground_state": {"method": "r²SCAN+rVV10", "program": "dft", "energy_above_hull_meV_per_atom": 5, "magnetic_order": "none"}, "notes_on_the_results": {"notes": ["The bands are r²SCAN's, corrected by a fit to HSE06's own levels at 52 k-points. Near the edges the fit misses a point that is left out of it by about 2 meV, on average.", "The bands have a gap of 1.77 eV, against a gap of 1.13 eV in r²SCAN with spin–orbit coupling.", "Within 0.3 eV of their bottom, the conduction bands have minima at Γ (one valley).", "A null Seebeck coefficient at one doping is where the Fermi level would lie over 0.5 eV beyond the gap, which wasn't calculated."], "on_the_method": {"known_error": "In our only tests with gaps over 1 eV in r²SCAN, on three oxides and TiCoSb, whose gaps reach 2.2 eV, it fell short of all 14 measured coefficients, typically by a third."}}, "run_times": {"this_property": ["r²SCAN single point, 2 runs (8 atoms): 9 s (75 k-points) and 10 s (200 k-points) on 4 vCPUs (AMD EPYC).", "r²SCAN single point with band energies, 2 runs (8 atoms, 75 k-points): 7 s (bands at 3 k-points) and 15 s (bands at 49 k-points) on 4 vCPUs (AMD EPYC).", "r²SCAN+SOC single point with band energies, 4 runs (8 atoms, 75 k-points): from 9 s (bands at 15 k-points) to 21 s (bands at 48 k-points) on 16 vCPUs (AMD EPYC), summing to 64 s.", "r²SCAN+SOC single point with band energies, 2 runs (8 atoms, 75 k-points): 20 s (bands at 5 k-points) and 30 s (bands at 12 k-points) on 4 vCPUs (AMD EPYC).", "Gaussian-process model of a hybrid's correction to the bands, 3 runs: 1 to 2 s each on 4 vCPUs (AMD EPYC), summing to 4 s.", "HSE06+SOC single point with band energies, 2 runs (8 atoms, 16 k-points, light settings): 2.3 min (bands at 20 k-points) and 2.8 min (bands at 27 k-points) on 16 vCPUs (AMD EPYC).", "BoltzTraP2, band interpolation and Boltzmann transport (8 atoms, 10 bands, 122 irreducible k-points): 9 s on 4 vCPUs (AMD EPYC).", "BoltzTraP2, band interpolation and search for valleys (8 atoms, 10 bands, 122 irreducible k-points): 9 s on 4 vCPUs (AMD EPYC).", "Together these used 1.8 vCPU-hours."]}}